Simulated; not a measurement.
{"formula": "WTe2", "space_group": "Pmn2_1", "property": "Bader charges", "method": {"name": "r²SCAN+rVV10, with Bader's analysis of the density", "program": "our DFT code", "known_error": "In our tests on over 100 crystals, our DFT code's and VASP's mean charges of an element differed by 0.01 e in the median, and by about 0.3 e at most, in perchlorates, where our DFT code's match a calculation with all the electrons."}, "notes": ["Sites are numbered by element in the order of the structure's list, and are given only where an element's atoms differ by 0.05 e or more.", "A Bader charge is not an oxidation state: in a salt it's usually smaller, and in an alloy it also counts how the atoms share the space.", "Our own script averages the atoms' charges, and gives any maximum of the density on a bond between two like atoms of a non-metal or metalloid to those atoms.", "Electrons between the atoms, as in an electride, count as an atom's unless the density has a maximum there.", "The values leave out spin–orbit coupling."], "caution": "The crystal's structure or ground state is in some doubt; see the notes after the results.", "structure": {"cell": {"a": 3.5, "b": 6.278, "c": 14.379}, "sites": [["W", "2a", 0, 0.0565, 0], ["W", "2a", 0, 0.5882, 0.4852], ["Te", "2a", 0, 0.1921, 0.3914], ["Te", "2a", 0, 0.3144, 0.8481], ["Te", "2a", 0, 0.6603, 0.0938], ["Te", "2a", 0, 0.8453, 0.6372]], "relaxed_in": "r²SCAN+rVV10", "starting_structure": "a calculated one from the Materials Project"}, "values": {"mean_charges_e": {"W": 0.68, "Te": -0.34}, "charges_of_unlike_sites_e": {"Te1": -0.37, "Te2": -0.31, "Te3": -0.37, "Te4": -0.31}, "mean_basin_volumes_Å3": {"W": 16.0, "Te": 31.5}}, "ground_state": {"method": "r²SCAN+rVV10", "program": "our DFT code", "energy_above_hull_meV_per_atom": 0, "magnetic_order": "none"}, "notes_on_the_results": {"notes": ["The remaining notes are on the crystal's structure and ground state.", "The ground state's bands, in r²SCAN+rVV10, touch or overlap only slightly, and that functional can close a real gap."]}, "run_times": {"this_property": ["Our DFT code, r²SCAN+rVV10 single point with Bader charges (12 atoms, 294 k-points): 36 s on 16 vCPUs (Intel Xeon)."]}}